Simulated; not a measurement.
{"formula": "C11H13N3O8", "space_group": "P-1", "property": "relaxed structure and formation energy", "method": {"name": "r²SCAN+rVV10", "program": "dft", "known_error": "On molecular and organic crystals with hydrogen in our tests, none with a Hubbard U, it put 14 formation energies 0.1 eV per atom below their measured enthalpies, and made volumes 5% too small, on average. Its competing phases and elements may have used any of our builds. Put on one zero, their energies agreed within 0.13 meV per atom in nine of ten, but about one magnetic run in fifty ended in another state."}, "notes": ["The hull is built from a list of measured and predicted phases of these elements, in the same method. Most of those were relaxed by a learned potential and then loosely by DFT, which in a few left the potential's cell as it was.", "The formation energy leaves out zero-point energy, which matters with so much hydrogen, and in our tests those of compounds rich in N–H bonds lay 0.06 to 0.19 eV per atom below their measured enthalpies.", "The cohesive energy is relative to free atoms, and not to free molecules.", "An organic compound can lie far above the hull and still keep, since its bonds change only over high barriers.", "The groups are judged by their atoms' distances, and leave out bonds to metals.", "A label such as C1 counts that element's sites, in the structure's order.", "The formation energy is relative to graphite, H₂ molecules, O₂ molecules and N₂ molecules.", "Our list of phases has no other structure of this formula, so none was compared.", "In a crystal of molecules, the gap in r²SCAN+rVV10 was typically 35 to 45% narrower than by G₀W₀ in our tests."], "structure": {"cell": {"a": 5.298, "b": 11.727, "c": 11.517, "alpha": 118.21, "beta": 90.69, "gamma": 95.11}, "sites": [["C", "2i", -0.0023, 0.3476, 0.2473], ["C", "2i", 0.0049, 0.2022, 0.1986], ["C", "2i", 0.0822, 0.6273, 0.8665], ["C", "2i", 0.2246, 0.8838, 0.8834], ["C", "2i", 0.2664, 0.4131, 0.3023], ["C", "2i", 0.2862, 0.5583, 0.3754], ["C", "2i", 0.3282, 0.2786, 0.7559], ["C", "2i", 0.319, 0.8682, 0.2374], ["C", "2i", 0.3994, 0.9331, 0.6049], ["C", "2i", 0.4533, 0.0773, 0.6872], ["C", "2i", 0.4426, 0.6658, 0.1691], ["H", "2i", 0.039, 0.6878, 0.0479], ["H", "2i", 0.0352, 0.1863, 0.2836], ["H", "2i", 0.0361, 0.952, 0.5657], ["H", "2i", 0.1226, 0.7916, 0.4865], ["H", "2i", 0.1679, 0.1691, 0.1385], ["H", "2i", 0.2093, 0.5226, 0.6339], ["H", "2i", 0.1881, 0.3395, 0.7537], ["H", "2i", 0.1784, 0.928, 0.2329], ["H", "2i", 0.3355, 0.3798, 0.3696], ["H", "2i", 0.3881, 0.0569, 0.9565], ["H", "2i", 0.3999, 0.3851, 0.224], ["H", "2i", 0.4013, 0.5612, 0.1105], ["H", "2i", 0.4811, 0.2909, 0.5076], ["O", "2i", 0.0614, 0.3191, 0.0315], ["O", "2i", 0.114, 0.6218, 0.3765], ["O", "2i", 0.1782, 0.6103, 0.6542], ["O", "2i", 0.2384, 1.0016, 0.8947], ["O", "2i", 0.2544, 0.5643, 0.8627], ["O", "2i", 0.3801, 0.8505, 0.9382], ["O", "2i", 0.4292, 0.138, 0.4091], ["O", "2i", 0.488, 0.3889, 0.5635], ["N", "2i", 0.1665, 0.8892, 0.5489], ["N", "2i", 0.276, 0.1504, 0.6848], ["N", "2i", 0.2684, 0.7395, 0.1659]], "relaxed_in": "r²SCAN+rVV10", "before_relaxation": {"source": "a measured one from the Crystallography Open Database", "space_group": "P-1", "cell": {"a": 5.45, "b": 11.784, "c": 12.025, "alpha": 117.2, "beta": 93.57, "gamma": 96.12}, "sites": [["C", "2i", 0.0083, 0.3495, 0.2463], ["C", "2i", 0.0126, 0.2054, 0.1976], ["C", "2i", 0.079, 0.6223, 0.8609], ["C", "2i", 0.2183, 0.882, 0.8832], ["C", "2i", 0.273, 0.4195, 0.3051], ["C", "2i", 0.2947, 0.5626, 0.3751], ["C", "2i", 0.3199, 0.2749, 0.7624], ["C", "2i", 0.3257, 0.8618, 0.236], ["C", "2i", 0.3999, 0.9381, 0.6034], ["C", "2i", 0.4502, 0.0802, 0.6886], ["C", "2i", 0.4555, 0.6671, 0.1626], ["H", "2i", 0.029, 0.675, 0.025], ["H", "2i", 0.0425, 0.1897, 0.2694], ["H", "2i", 0.0573, 0.9392, 0.5651], ["H", "2i", 0.1307, 0.8084, 0.4991], ["H", "2i", 0.152, 0.1821, 0.1494], ["H", "2i", 0.18, 0.54, 0.647], ["H", "2i", 0.2001, 0.326, 0.7639], ["H", "2i", 0.2049, 0.9126, 0.238], ["H", "2i", 0.3341, 0.3887, 0.3623], ["H", "2i", 0.368, 0.05, 0.949], ["H", "2i", 0.3794, 0.3968, 0.2387], ["H", "2i", 0.4282, 0.5781, 0.1121], ["H", "2i", 0.48, 0.292, 0.514], ["O", "2i", 0.057, 0.3308, 0.0445], ["O", "2i", 0.1293, 0.623, 0.3735], ["O", "2i", 0.1589, 0.6151, 0.6627], ["O", "2i", 0.2311, 0.999, 0.8947], ["O", "2i", 0.2482, 0.5645, 0.8597], ["O", "2i", 0.3746, 0.8509, 0.9355], ["O", "2i", 0.4282, 0.1272, 0.4142], ["O", "2i", 0.4819, 0.3817, 0.561], ["N", "2i", 0.1694, 0.8897, 0.5496], ["N", "2i", 0.2693, 0.1481, 0.6879], ["N", "2i", 0.277, 0.7347, 0.1603]]}}, "values": {"formation_energy_eV_per_atom": -0.54, "energy_above_hull_meV_per_atom": 190, "cohesive_energy_eV_per_atom": 4.89, "band_gap_eV": 2.9, "gap_is_direct": false, "least_direct_gap_eV": 2.98, "density_g_per_cm3": 1.67, "volume_Å3_per_atom": 8.95, "magnetic_order": "none", "covalent_groups_of_non_metals_per_formula_unit": {"C6H8O7": 1, "C5H5N3O": 1}, "dimensions_of_bonding": 0, "is_polar": false, "nearest_neighbours_Å": {"H–O": 0.97, "H–N": 1.01, "C–H": 1.08, "C–O": 1.21, "C–N": 1.33}, "neighbours": {"C1": "1 O at 1.41 Å and 3 C (2 at 1.53 and 1 at 1.54 Å)", "C2 and C5": "2 H at 1.09 Å (106° apart) and 2 C at 1.49 to 1.53 Å (C–C–C 114 to 116°)", "C3, C4 and C6": "2 O at 1.21 to 1.33 Å (123 to 124° apart) and 1 C at 1.49 to 1.54 Å", "C7, C8 and C11": "1 H at 1.08 Å, 1 N at 1.33 Å and 1 C at 1.39 Å (N–C–C 121°)", "C9": "1 O at 1.25 Å, 1 N at 1.33 Å (O–C–N 124°) and 1 C at 1.49 Å", "C10": "1 N at 1.34 Å and 2 C at 1.39 and 1.49 Å", "H1": "1 O at 1.02 Å, facing 1 N at 1.66 Å (O–H···N 158°)", "H2, H5, H7, H8, H9, H11 and H12": "1 C at 1.08 to 1.09 Å", "H3": "1 N at 1.01 Å, facing 1 O at 2.67 Å (N–H···O 114°), with 1 N to the side at 2.31 Å (N–H···N 102°)", "H4": "1 N at 1.03 Å, facing 1 O at 1.78 Å (N–H···O 168°)", "H6": "1 O at 0.97 Å, facing 1 O at 2.13 Å (O–H···O 143°)", "H10 and H13": "1 O at 1.01 Å, facing 1 O at 1.60 to 1.62 Å (O–H···O 171 to 177°)", "O1, O3, O4 and O8": "1 H at 0.97 to 1.02 Å and 1 C at 1.32 to 1.41 Å", "O2, O5, O6 and O7": "1 C at 1.21 to 1.25 Å", "N1": "2 H at 1.01 and 1.03 Å (121° apart) and 1 C at 1.33 Å", "N2 and N3": "2 C at 1.33 to 1.34 Å (117 to 118° apart)"}, "lowest_mixture_of_other_formulas": [{"formula": "NH4HCO3", "space_group": "Pccn", "share_of_atoms": 0.714, "formation_energy_eV_per_atom": -0.965, "structure_is_from": "the Materials Project"}, {"formula": "C", "share_of_atoms": 0.229}, {"formula": "C3H3O3N3", "space_group": "C2/c", "share_of_atoms": 0.057, "formation_energy_eV_per_atom": -0.711, "structure_is_from": "the Materials Project"}], "energy_above_that_mixture_meV_per_atom": 190}, "measured": ["Measured at an unlisted temperature: a = 5.450 Å, b = 11.784 Å, c = 12.025 Å, α = 117.20°, β = 93.57° and γ = 96.12° (Wang et al., CrystEngComm, 2015; COD 7218809). The relaxed volume is 7.5% smaller. In the measured cell, the relaxed fractional coordinates put every atom but H within 0.17 Å of its measured place, and every H within 0.27 Å. A measured place of H is often rough, above all where it was found with X-rays, which hardly see H and put it too near the atom that it is bonded to."], "notes_on_the_results": {"notes": ["DFT reaches this structure both by itself and after a learned potential has taken the relaxation's first steps. No distortion of lower symmetry was looked for, except any that an order of spins or orbitals brings, so the crystal may be unstable against one.", "Its volume ends 7% smaller than in the measured structure from which it began. The calculation leaves out thermal and zero-point expansion.", "The strongest bonds, judged by their lengths, form separate C₆H₈O₇ and C₅H₅ON₃ groups, and the shortest contact between those is H–O at 1.60 Å. Between atoms other than H it is O–O at 2.61 Å.", "No moments survive from a start with parallel spins.", "The band gap is indirect, from Γ to the zone-boundary point k = (0.5, 0, 0). The least direct gap lies at Γ. Here k is in the reciprocal axes of the conventional cell."]}, "run_times": {"relaxation_and_ground_state": ["The learned potential PET-MAD, first guess at the structure, which DFT may not use (70 atoms): 35 s on 4 vCPUs (Intel Xeon).", "r²SCAN+rVV10 single point, 2 runs (70 atoms, 16 k-points, spin-polarised): 14 to 15 s each on 16 vCPUs (AMD EPYC).", "r²SCAN+rVV10 relaxation, 5 runs (70 atoms): from 12 s (16 k-points, 2 steps) to 44 s (16 k-points, 18 steps) on 16 vCPUs (AMD EPYC), summing to 2.2 min.", "r²SCAN+rVV10 single point with band energies, 2 runs (70 atoms, 16 k-points): 25 s (bands at 29 k-points) and 33 s (bands at 81 k-points) on 16 vCPUs (AMD EPYC).", "Together these used 62 vCPU-minutes."]}}